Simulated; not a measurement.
{"formula": "Rh4CuGa3", "space_group": "Pmmm", "property": "Bader charges", "method": {"name": "r²SCAN, with Bader's analysis of the density", "program": "our DFT code", "known_error": "In our tests on over 100 crystals, our DFT code's and VASP's mean charges of an element differed by 0.01 e in the median, and by about 0.3 e at most, in perchlorates, where our DFT code's match a calculation with all the electrons."}, "notes": ["Sites are numbered by element in the order of the structure's list, and are given only where an element's atoms differ by 0.05 e or more.", "A Bader charge is not an oxidation state: in a salt it's usually smaller, and in an alloy it also counts how the atoms share the space.", "Our own script averages the atoms' charges, and gives any maximum of the density on a bond between two like atoms of a non-metal or metalloid to those atoms.", "Electrons between the atoms, as in an electride, count as an atom's unless the density has a maximum there."], "structure": {"cell": {"a": 2.987, "b": 4.218, "c": 8.434}, "sites": [["Rh", "1a", 0, 0, 0], ["Rh", "1c", 0, 0, 0.5], ["Rh", "2r", 0, 0.5, 0.2561], ["Cu", "1f", 0.5, 0.5, 0], ["Ga", "1h", 0.5, 0.5, 0.5], ["Ga", "2s", 0.5, 0, 0.2416]], "relaxed_in": "r²SCAN", "starting_structure": "a calculated one from the Alexandria database"}, "values": {"mean_charges_e": {"Rh": -0.56, "Cu": 0.22, "Ga": 0.68}, "charges_of_unlike_sites_e": {"Rh1": -0.5, "Rh2": -0.62, "Rh3": -0.57}, "mean_basin_volumes_Å3": {"Rh": 16.0, "Cu": 10.7, "Ga": 10.6}}, "ground_state": {"method": "r²SCAN", "program": "our DFT code", "energy_above_hull_meV_per_atom": 24, "magnetic_order": "none"}, "notes_on_the_results": {"notes": ["The remaining notes are on the crystal's structure and ground state.", "The crystal lies 24 meV per atom above another structure of this formula, one built by analogy with a form of ErRh₄Ga₃, in space group R-3m."]}, "run_times": {"this_property": ["Our DFT code, r²SCAN single point with Bader charges (8 atoms, 840 k-points): 40 s on 4 vCPUs (AMD EPYC)."]}}